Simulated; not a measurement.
{"formula": "AgZn5Ga2", "space_group": "I4/mmm", "property": "electric field gradients and quadrupole couplings", "method": {"name": "r²SCAN", "program": "dft", "known_error": "In our tests on 74 crystals, 83 quadrupole couplings of various elements lay typically 10% from the measured ones, and within 25% four times in five, though small ones can be far off."}, "notes": ["The gradients are for atoms at rest. Vzz is the tensor's principal value of largest size. A coupling is the size of eQVzz/h, for the isotope's tabulated quadrupole moment Q (Stone, IAEA, INDC(NDS)-0833, 2021). A site's number counts its element's sites in the structure's order."], "caution": "Some of these results are doubtful; see the notes after them.", "structure": {"cell": {"a": 6.915, "c": 5.281}, "sites": [["Ag", "2a", 0, 0, 0], ["Zn", "2b", 0, 0, 0.5], ["Zn", "8f", 0.25, 0.25, 0.25], ["Ga", "4c", 0, 0.5, 0]], "relaxed_in": "r²SCAN", "starting_structure": "a calculated one from the Alexandria database"}, "values": {"sites": {"Ag": {"Vzz_1e21_V_per_m2": -7.35, "asymmetry": 0.0}, "Zn1": {"Vzz_1e21_V_per_m2": -6.0, "asymmetry": 0.0, "isotope": "67Zn", "quadrupole_coupling_size_MHz": 17.7, "highest_NQR_line_MHz": 5.31}, "Zn2": {"Vzz_1e21_V_per_m2": -3.92, "asymmetry": 0.48, "isotope": "67Zn", "quadrupole_coupling_size_MHz": 11.6, "highest_NQR_line_MHz": 3.33}, "Ga": {"Vzz_1e21_V_per_m2": -4.28, "asymmetry": 0.5, "Vzz_axis": "along c (towards a neighbouring Ga)", "isotope": "69Ga", "quadrupole_coupling_size_MHz": 17.7, "highest_NQR_line_MHz": 9.2}}}, "ground_state": {"method": "r²SCAN", "program": "dft", "energy_above_hull_meV_per_atom": 99, "magnetic_order": "none"}, "notes_on_the_results": {"notes": ["By Löwdin's projections, Ga's p orbital along the axis of Vzz holds 0.86 electrons, and the two across it 1.02 each on average. These counts move charge from anions to cations, so they compare only between sites with like neighbours, and to about 0.03 electron. In our tests an imbalance of under 0.2 electron followed the gradient poorly.", "At Ag, Zn1 and Zn2, a coarser mesh of k-points may change the gradient by up to a quarter, or by 0.04 × 10²¹ V/m² where it is small."]}, "run_times": {"this_property": ["r²SCAN single point with electric field gradients (8 atoms, 16×16×16 k-mesh): 20 s on 16 vCPUs (AMD EPYC).", "r²SCAN single point with electric field gradients (8 atoms, 1,536 k-points): 28 s on 4 vCPUs (AMD EPYC).", "r²SCAN single point (8 atoms, 720 k-points): 21 s on 4 vCPUs (AMD EPYC).", "Together these used 8.6 vCPU-minutes."]}}